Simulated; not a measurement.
{"formula": "Y5Sc", "space_group": "Cm", "property": "orbital make-up of the electronic states", "method": {"name": "r²SCAN, with Löwdin's projections of the states", "program": "our DFT code", "known_error": "In our tests on 61 crystals, our DFT code and VASP agreed within 0.05 eV on a centre and 1 point on a share nine times in ten, but another choice of orbitals often changes a share by 10 to 60% of itself, and typically moves a centre by 0.1 eV, or by 0.3 for an early metal's d and 0.7 for a metal's p."}, "notes": ["Our DFT code projects the states on free atoms' orbitals, made orthogonal by Löwdin's method, and our own script averages over energy, so counts and shares are approximate.", "A shell's centre is the mean energy of the middle 80% of its filled states, over all its element's atoms, and its marks are the means around their 10% and 90% points. Its count includes its share of the bonds, so a formally empty shell has one too.", "Energies are from the Fermi level, and states are counted down to −17 eV. A shell may have gaps between its marks, so its centre is a mean and needn't be a level. Weight in a distant band can pull a mark far out, and the centre too.", "Densities of states are of both spins, and are converged to about 5%, except beside narrow peaks and in dips. Those at the Fermi level are averaged over about 0.1 eV, so beside a steep edge they take in its tail.", "The rest of the states lies in shells that aren't named, such as most elements' outer s, or in no orbital, as between the atoms. Most metals' empty p shells aren't projected on, so their neighbours' counts and shares take in part of that weight.", "The d shells of Y and Sc are wide enough to take in part of the neighbours' states, so their weight in the filled states and at the Fermi level can be too high.", "The remaining notes are on the crystal's structure and ground state.", "r²SCAN can give a metal moments that are too large, or that the real one lacks, and can choose the wrong order."], "caution": "The crystal's structure or ground state is in some doubt; see the notes after the results.", "structure": {"cell": {"a": 13.143, "b": 3.591, "c": 8.481, "beta": 104.87}, "sites": [["Y", "2a", 0, 0, 0], ["Y", "2a", 0.0523, 0, 0.6166], ["Y", "2a", 0.3264, 0, 0.6754], ["Y", "2a", 0.3813, 0, 0.2729], ["Y", "2a", 0.6615, 0, 0.3333], ["Sc", "2a", 0.7191, 0, 0.949]], "relaxed_in": "r²SCAN", "starting_structure": "a calculated one from the Alexandria database"}, "values": {"filled_shells": {"Y 4d": {"electrons_per_atom": 2.1, "centre_eV": -1.0, "lower_mark_eV": -2.1, "upper_mark_eV": -0.3}, "Sc 3d": {"electrons_per_atom": 1.7, "centre_eV": -0.83, "lower_mark_eV": -1.9, "upper_mark_eV": -0.2}}, "states_at_the_fermi_level_per_eV_per_atom": 0.86, "mean_states_per_eV_per_atom_in_ranges_from_the_fermi_level": {"−1.5 to 0 eV": 1.21, "−0.3 to 0 eV": 0.89, "0 to 0.3 eV": 0.89, "0 to 1.5 eV": 1.59}, "shares_at_the_fermi_level_percent": {"Y 4d": 72, "Sc 3d": 15, "the rest": 12}, "states_at_the_fermi_level_per_eV_per_atom_of_its_element": {"Y 4d": 0.74, "Sc 3d": 0.8}}, "ground_state": {"method": "r²SCAN", "program": "our DFT code", "energy_above_hull_meV_per_atom": 24, "magnetic_order": "ferromagnetic", "kind_of_order_is_decided_in_this_method": false}, "notes_on_the_results": {"notes": ["Within 1.5 eV of the Fermi level the density of states, per eV and atom and averaged over about 0.1 eV, is highest (2.21) at +1.40 eV. Within 1.5 eV of the Fermi level it is lowest (0.86) at the Fermi level.", "The remaining notes are on the crystal's structure and ground state.", "The magnetic order is undecided, since the lowest states are too close to rank with confidence."]}, "run_times": {"this_property": ["Our DFT code, r²SCAN single point with density of states (6 atoms, 500 k-points, 2,888-point k-mesh for the density of states, spin-polarised): 3.0 min on 16 vCPUs (AMD EPYC)."]}}